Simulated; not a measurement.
{"formula": "NaTl", "space_group": "Cmcm", "property": "relaxed structure and formation energy", "method": {"name": "r²SCAN", "program": "our DFT code", "known_error": "On alloys and other crystals with few anions or none in our tests, it missed measured formation enthalpies by 0.05 eV per atom and volumes by 1.5% on average. Its competing phases and elements may have used any of our builds. Put on one zero, their energies agreed within 0.13 meV per atom in nine of ten, but about one magnetic run in fifty ended in another state."}, "notes": ["A learned potential took the relaxation's first steps, and DFT finished it. No distortion of lower symmetry was looked for, except any that an order of spins or orbitals brings, so the crystal may be unstable against one.", "The values with spin–orbit coupling rest on a further run, with no atom moved. All the others leave it out. In our tests on six compounds, our DFT code and VASP differed by 0.01 eV per atom on average in the coupling's effect on the formation energy.", "The hull is built from a list of measured and predicted phases of these elements, in the same method. Most of those were relaxed by a learned potential and then loosely by DFT, which in a few left the potential's cell as it was.", "Without spin–orbit coupling, which lowers free atoms of Tl, Pb, Bi and Po, the cohesive energy is too high.", "The states at the Fermi level are averaged over about 0.1 eV.", "A label such as Tl1 counts that element's sites, in the structure's order.", "The formation energy is relative to bcc Na and hcp Tl."], "caution": "Some of these results are doubtful; see the notes after them.", "values": {"formation_energy_eV_per_atom": -0.118, "energy_above_hull_meV_per_atom": 48, "cohesive_energy_eV_per_atom": 1.7, "band_gap_eV": 0.0, "states_at_fermi_level_per_eV_per_atom": 0.47, "unenhanced_sommerfeld_coefficient_mJ_per_K2_per_mol_of_atoms": 1.12, "density_g_per_cm3": 6.41, "volume_Å3_per_atom": 29.43, "magnetic_order": "none", "formation_energy_with_spin_orbit_eV_per_atom": -0.158, "band_gap_with_spin_orbit_eV": 0.0, "states_at_fermi_level_with_spin_orbit_per_eV_per_atom": 0.43, "dimensions_of_bonding": 3, "is_polar": false, "nearest_neighbours_Å": {"Tl–Tl": 3.05, "Na–Tl": 3.15}, "neighbours": {"Na": "8 Tl at 3.15 to 3.67 Å and 3 Na (2 at 3.50 and 1 at 3.65 Å)", "Tl1": "4 Tl (2 at 3.05 and 2 at 3.17 Å) and 8 Na (4 at 3.52 and 4 at 3.67 Å) [icosahedron]", "Tl2": "8 Na (2 at 3.15, 2 at 3.35 and 4 at 3.56 Å) and 2 Tl at 3.17 Å"}, "lowest_mixture_of_other_formulas": [{"formula": "Na3Tl4", "space_group": "R-3m", "share_of_atoms": 0.583, "formation_energy_eV_per_atom": -0.151, "structure_is_from": "the Materials Project"}, {"formula": "Na3Tl2", "space_group": "C2/m", "share_of_atoms": 0.417, "formation_energy_eV_per_atom": -0.148, "structure_is_by_analogy": true}], "energy_above_that_mixture_meV_per_atom": 32}, "measured": ["Measured on NaTl (Fd-3m): formation enthalpy -9 kcal/mol (298 K).", "Measured on NaTl (B32, Fd-3m): formation enthalpy -37.6 kJ/mol.", "Measured on NaTl (Fd-3m): volume 25.97 Å³/atom (diffraction)."], "structure": {"cell": {"a": 9.733, "b": 7.935, "c": 6.097}, "sites": [["Na", "8g", 0.1877, 0.3267, 0.25], ["Tl", "4a", 0, 0, 0], ["Tl", "4c", 0, 0.65, 0.25]], "relaxed_in": "r²SCAN", "before_relaxation": {"source": "a calculated one from the Materials Project", "space_group": "Cmcm", "cell": {"a": 9.403, "b": 7.919, "c": 6.339}, "sites": [["Na", "8g", 0.1838, 0.3228, 0.25], ["Tl", "4a", 0, 0, 0], ["Tl", "4c", 0, 0.656, 0.25]]}}, "notes_on_the_results": {"notes": ["In a separate calculation of its elastic constants at 0 K, a strain lowered the structure's energy, so it came out mechanically unstable. These values are for it undistorted.", "The crystal lies 48 meV per atom above another structure of this formula, a measured one (COD 1522845) in space group Fd-3m. That structure has a formation energy of −0.165 eV per atom and 26.2 Å³ per atom, and is listed with 4 atoms in its primitive cell. On its own mesh of k-points, that structure's gap is zero in r²SCAN.", "No lower state came from starting with parallel or opposed spins."]}, "run_times": {"relaxation_and_ground_state": ["Our DFT code, r²SCAN single point, 7 runs (8 atoms): from 9 s (144 k-points, light settings) to 25 s (144 k-points, spin-polarised, light settings) on 4 vCPUs (AMD EPYC), summing to 97 s.", "Our DFT code, r²SCAN single point, 4 runs (16 atoms, spin-polarised, light settings): from 8 s to 13 s (both of those: 72 k-points) on 16 vCPUs (AMD EPYC), summing to 40 s.", "Our DFT code, r²SCAN relaxation, 2 runs (8 atoms, 5 steps): 8 s (150 k-points) and 10 s (384 k-points) on 16 vCPUs (AMD EPYC).", "Our DFT code, r²SCAN single point with band energies (8 atoms, 192 k-points, bands at 197 k-points): 11 s on 16 vCPUs (AMD EPYC).", "Our DFT code, r²SCAN single point with density of states (8 atoms, 105 k-points, 840-point k-mesh for the density of states): 9 s on 16 vCPUs (AMD EPYC).", "Our DFT code, r²SCAN+SOC single point with density of states (8 atoms, 105 k-points, 840-point k-mesh for the density of states): 22 s on 16 vCPUs (AMD EPYC).", "Together these used 33 vCPU-minutes."]}}